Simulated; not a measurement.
{"formula": "Ti(SeO3)2", "space_group": "P2_1/c", "property": "point defect", "of": {"defect": "S on O's site", "site": ["O", "4e", 0.1003, 0.053, 0.7526]}, "method": {"name": "r²SCAN supercell at one k-point, searched from several starting structures in PBEsol, corrected for its size, and set against HSE06's band edges", "program": "VASP 6.6.1, with our DFT code for the band edges and the permittivity, and pydefect 0.10.1 for the correction", "known_error": "This sort of defect wasn't checked systematically, but donors' levels deeper than 0.1 eV were 0.4 eV from measured ones on average, and anion vacancies' 0.6 eV; formation energies were 0.5 eV off for Schottky and Frenkel pairs, nearly all in halides, and a like calculation of neutral oxygen vacancies was 0.8 eV off."}, "notes": ["An electron that might trap itself beside it wasn't sought. Only the nearest neighbours are listed, so longer bonds may be left out.", "The remaining notes are on the crystal's structure and ground state.", "The gap in r²SCAN is typically 20 to 30% too narrow, by our tests."], "caution": "Some of these results are doubtful; see the notes after them.", "values": {"stable_charges": null, "transition_levels": null, "formation_energy_with_fermi_level_at_valence_band_top_eV": null, "formation_energy_with_fermi_level_in_mid_gap_eV": null}, "structure": {"cell": {"a": 4.772, "b": 8.333, "c": 6.846, "beta": 110.92}, "sites": [["Ti", "2a", 0, 0, 0], ["Se", "4e", 0.3655, 0.1419, 0.6786], ["O", "4e", 0.1003, 0.053, 0.7526], ["O", "4e", 0.26, 0.1615, 0.1715], ["O", "4e", 0.3342, 0.6538, 0.5931]], "relaxed_in": "r²SCAN", "starting_structure": "a measured one from the Crystallography Open Database"}, "ground_state": {"method": "r²SCAN", "program": "our DFT code", "energy_above_hull_meV_per_atom": 0, "magnetic_order": "none"}, "notes_on_the_results": {"notes": ["Charges from +4 to −2 were calculated, in a supercell of 54 atoms whose images lie 9.6 Å apart. There, at one mean-value k-point, away from Γ, VASP relaxed 23 defect structures with PBEsol, and then, with r²SCAN, the best at each charge that the defect held. A relaxation stops, often at its first step in the second functional, once it is predicted to gain under 4 meV more in the first or 8 meV in the second, and that gain is counted. One that runs out of steps may have up to 50 meV left. The size correction (after Kumagai and Oba) uses a static permittivity of 20 to 33 by axis. Of three sites it is on the one that is lowest at a charge of 0, by 0.20 and 0.54 eV in PBEsol. Its other charges were started only there, and on another site its levels may differ.", "The band edges are HSE06's, by our DFT code, 4.0 eV apart. Aligned by the mean electrostatic potential, HSE06's valence-band top lies 0.60 eV below r²SCAN's, and its conduction-band bottom 0.51 eV above r²SCAN's, whose gap is 2.92 eV with the supercell's settings. Unless it is said below, a deep level stays put while those edges move, so its depth changes by that edge's shift.", "The defect's levels aren't settled, since at a charge of +4 the whole cell rearranged. Started from the same rearrangement, the perfect supercell gains nothing that matters in PBEsol, so the rearrangement is the defect's own, and reaches too far for this cell.", "The study goes on without counting those runs of the defect, so none of the numbers below is settled. That leaves no calculated state at a charge of +4, though one there may be stable. It may lie far lower, so any formation energy below may be far too high, and any charge beyond those that were calculated is a guess. As the Fermi level rises through the gap, the defect's charge goes from +3 to +2, then 0, then −2. (+3/+2) lies 1.15 eV above the valence-band top and 2.88 eV below the conduction-band bottom. (+2/0) lies 1.54 eV above the valence-band top and 2.48 eV below the conduction-band bottom. It takes more than one electron at once, but there the charge +1 lies 0.07 eV higher, so near that a negative U isn't shown. (0/−2) isn't settled: at a charge of −1, its hole might trap itself in so polar a crystal, and no distortion that would trap it was calculated. Whatever that state's energy, the charges 0 and −2 cross 3.63 eV above the valence-band top and 0.40 eV below the conduction-band bottom. The charge of 0 may not be stable at all, since the state at a charge of −1 may lie lower.", "At a charge of 0, it has 1 Se at 2.12 Å and 1 Ti at 2.53 Å, where O had 1 Se at 1.69 Å and 1 Ti at 1.97 Å, and lies 0.5 Å off the site. At a charge of +2, it has 1 O at 1.73 Å, where O had 1 Se at 1.69 Å and 1 Ti at 1.97 Å, and lies 0.7 Å off the site. At a charge of −2, it has 1 Se at 2.06 Å and 1 Ti at 2.83 Å, where O had 1 Se at 1.69 Å and 1 Ti at 1.97 Å, and lies 0.6 Å off the site, and one Se atom has moved 1.3 Å off its site. At a charge of +3, with one unpaired electron and 58% of the atoms' spin on one S, it has 1 O at 1.62 Å, where O had 1 Se at 1.69 Å and 1 Ti at 1.97 Å, and lies 1.1 Å off the site, and one Se atom has moved 1.1 Å away from the defect's site.", "Formation energy, not settled: 3.43 eV with the Fermi level in mid-gap (−0.81 eV at the valence-band top and 2.63 eV at the conduction-band bottom), under the conditions of growth that favour the defect most, with chemical potentials, counted from the elements at 0 K, of −1.94 eV for S and −1.10 eV for O, in equilibrium with elemental Se and solid TiO(SO₄) from the Materials Project. Where the energy is below zero, the defect would form until it had moved the Fermi level.", "At a charge of +2 the defect can capture an electron from the conduction-band bottom, which frees 2.41 eV. Its luminescence isn't settled, since its levels aren't, so these numbers are only for information. The atoms then move, by 9.5 amu^½ Å in mass-weighted distance, and give 2.07 eV to phonons, so the emission peaks at 0.34 eV. Of that relaxation, 0.28 eV is the correction for the cell's size, mostly for the ions' polarisation beyond it. The motion and its forces are only those within the cell. By the forces that set off that motion, the phonons' mean energy is 17 meV, and so the Huang–Rhys factor is 119. That makes the band 0.45 eV wide at half its height in the cold, and 0.78 eV at 300 K. The two states' parabolas cross 0.01 eV up, which is the classical barrier to capture without light. Any error in HSE06's gap passes into these energies. This capture is at the level (+2/+1), 1.62 eV above the valence-band top and 2.41 eV below the conduction-band bottom. That isn't among the levels above, since the state at a charge of +1 misses being stable by 0.07 eV where it comes nearest. In that state, with one unpaired electron and 72% of the atoms' spin on one S, it has 1 Se at 2.27 Å, 1 Ti at 2.64 Å and 1 O at 2.77 Å, where O had 1 Se at 1.69 Å, 1 Ti at 1.97 Å and 1 O at 2.66 Å, and lies 0.6 Å off the site.", "At a charge of +4 at least one starting structure didn't settle, or rearranged the whole cell, and is left out.", "These further numbers aren't settled. A state at a charge of +4 isn't counted, since the whole cell rearranged. If it is counted, then by r²SCAN's own states, at +4, +3, +2, +1, 0 and −2, (+4/0) lies 1.94 eV above the valence-band top. With a calculated band mass of 3.7 free-electron masses, a hydrogen-like model would bind the hole at a charge of −1 by roughly 0.29 eV, though it doesn't hold for so tight an orbit."]}, "run_times": {"this_property": ["Our DFT code, r²SCAN single point (18 atoms, 40 k-points): 12 s on 4 vCPUs (AMD EPYC).", "Our DFT code, HSE06 single point with band energies (18 atoms, 40 k-points, bands at 5 k-points): 81 s on 16 vCPUs (AMD EPYC).", "Our DFT code, r²SCAN single point with band energies (18 atoms, 90 k-points, bands at 4 k-points): 23 s on 4 vCPUs (Intel Xeon).", "Our DFT code, r²SCAN DFPT Γ-point phonons, permittivity and Born charges with their ground state (18 atoms, 60 k-points, further k-points of its own for the field's response): 32 s on 16 vCPUs (AMD EPYC).", "pydefect, finite-size charge corrections, 26 runs: 2 to 4 s each on 4 vCPUs (Intel Xeon), summing to 57 s.", "Its runs, timed or not, include those on the perfect crystal, and any on an element, but not those behind its hull of competing phases."]}}